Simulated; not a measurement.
{"formula": "KBeCrO3", "space_group": "P2_1/m", "property": "effective masses", "method": {"name": "r²SCAN+U without spin–orbit coupling or phonons, as the bare bands' conductivity masses, averaged over each edge's carriers at 300 K", "program": "The DFT code and BoltzTraP2 26.3.1"}, "notes": ["A carrier's mass is the harmonic mean over directions.", "The distance to the next band is the least at one k-point, among the states within 0.1 eV of the edge.", "The moments are held in their order, which a real crystal may have lost at 300 K. Another order, even of nearly the same energy, can halve or double a heavy mass.", "Values are capped at 50 mₑ. A heavier mass is only rough, and the interpolation's noise can make it far too light.", "These masses can depend strongly on the U, and with the same U two codes differed by a quarter in one of our tests. Real carriers in such a crystal may hop as small polarons, which are left out.", "The remaining notes are on the crystal's structure and ground state.", "In our tests on oxides, the gap in r²SCAN with a U missed measured ones by 0.5 eV on average, and was about as often too wide as too narrow.", "r²SCAN+U can choose the wrong magnetic order, or give one to a crystal that really has none."], "caution": "Some of these results are doubtful; see the notes after them.", "structure": {"cell": {"a": 7.096, "b": 3.001, "c": 7.273, "beta": 111.87}, "sites": [["K", "2e", 0.2153, 0.25, 0.2334], ["Be", "2e", 0.0823, 0.25, 0.6084], ["Cr", "2e", 0.6624, 0.25, 0.1422], ["O", "2e", 0.1422, 0.25, 0.8394], ["O", "2e", 0.5213, 0.25, 0.855], ["O", "2e", 0.8441, 0.25, 0.4507]], "relaxed_in": "r²SCAN+U (U = 1 eV on Cr)", "starting_structure": "a calculated one from the Alexandria database"}, "values": {"electron_mass_mₑ": 7.5, "electron_masses_by_direction_mₑ": {"along b": 3.9, "along [101]": 7.3, "at 2° from [10−1]": "over 50"}, "electron_density_of_states_mass_mₑ": 6.6, "effective_density_of_conduction_states_at_300_K_per_cm3": 4.2e+20, "distance_to_the_next_conduction_band_of_its_spin_eV": 0.15, "hole_mass_mₑ": 7.1, "hole_masses_by_direction_mₑ": {"along b": 3.1, "at 14° from the normal to the bc plane": 16, "at 14° from c": 29}, "hole_density_of_states_mass_mₑ": 6.2, "effective_density_of_valence_states_at_300_K_per_cm3": 3.9e+20, "distance_to_the_next_valence_band_of_its_spin_eV": 0.01}, "ground_state": {"method": "r²SCAN+U", "program": "dft", "energy_above_hull_meV_per_atom": 36, "magnetic_order": "antiferromagnetic"}, "notes_on_the_results": {"notes": ["Electrons: 3.91 mₑ along b, 7.30 along [101] and 120 at 2° from [10−1], with a harmonic mean of 7.49. Their density-of-states mass, with all bands and valleys, is 6.57 mₑ. At the edge's own wavevector, the next band of its spin lies 0.26 eV higher. Among the states within 0.1 eV of the edge, that vertical distance falls to about 0.15 eV.", "The magnetic cell is twice as large as the crystal's primitive cell. That folds the bands, so the next band can be the same one, brought from another wavevector."], "on_the_method": {"known_error": "We have no test on magnets or on bands as narrow as its electrons' and holes', whose masses depend strongly on the functional and the U, and whose real carriers often hop as small polarons."}}, "run_times": {"this_property": ["r²SCAN+U single point with band energies, 5 runs (24 atoms, 120 k-points, spin-polarised): from 18 s (bands at 59 k-points) to 69 s (bands at 320 k-points) on 16 vCPUs, summing to 3.1 min.", "BoltzTraP2, band interpolation and Boltzmann transport (24 atoms, 16 bands, 271 irreducible k-points): 7 s on 4 vCPUs (AMD EPYC).", "Together these used 50 vCPU-minutes."]}}